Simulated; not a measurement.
{"formula": "K2Cu2PaS4", "space_group": "C2/m", "property": "orbital make-up of the electronic states", "method": {"name": "r²SCAN, with Löwdin's projections of the states", "program": "our DFT code", "known_error": "In our tests on 61 crystals, our DFT code and VASP agreed within 0.05 eV on a centre and 1 point on a share nine times in ten, but another choice of orbitals often changes a share by 10 to 60% of itself, and typically moves a centre by 0.1 eV, or by 0.3 for an early metal's d and 0.7 for a metal's p."}, "notes": ["Our DFT code projects the states on free atoms' orbitals, made orthogonal by Löwdin's method, and our own script averages over energy, so counts and shares are approximate.", "A shell's centre is the mean energy of the middle 80% of its filled states, over all its element's atoms, and its marks are the means around their 10% and 90% points. Its count includes its share of the bonds, so a formally empty shell has one too.", "Energies are from the valence-band top, and states are counted down to −12 eV, or −17 for K 3p, Pa 6d and S 3p. A shell may have gaps between its marks, so its centre is a mean and needn't be a level. Weight in a distant band can pull a mark far out, and the centre too.", "In reality the 5f states of Pa are much changed by spin–orbit coupling and by correlation, which are left out, so their figures are only a rough guide.", "The shares of the highest filled and the lowest empty state are means over any states that are degenerate with them. Those within 0.3 eV can differ, since a flatter band nearby can outweigh that state.", "The rest of the states lies in shells that aren't named, such as most elements' outer s, or in no orbital, as between the atoms. Most metals' empty p shells aren't projected on, so their neighbours' counts and shares take in part of that weight.", "The d shell of Pa is wide enough to take in part of the neighbours' states, so its weight in the filled states can be too high.", "The remaining notes are on the crystal's structure and ground state.", "Few compounds of Pa have been made, so a missing competing phase is likelier than usual.", "A partly filled 5f shell has several states in r²SCAN, and a calculation can end in one that is up to 0.1 eV per atom above the lowest, with another gap and another ranking of the magnetic orders.", "r²SCAN puts the filled 5f levels of protactinium too high and the empty ones too low, so the real gap may be much wider than r²SCAN's.", "The ground state's two gaps alone don't show whether spin–orbit coupling has inverted the bands.", "r²SCAN can choose the wrong magnetic order, or give one to a crystal that really has none."], "caution": "The crystal's structure or ground state is in some doubt; see the notes after the results.", "values": {"filled_shells": {"K 3p": {"electrons_per_atom": 6.0, "centre_eV": -15.6, "lower_mark_eV": -15.8, "upper_mark_eV": -15.3}, "Cu 3d": {"electrons_per_atom": 9.7, "centre_eV": -3.37, "lower_mark_eV": -5.1, "upper_mark_eV": -2.1}, "Pa 6d": {"electrons_per_atom": 2.7, "centre_eV": null, "lower_mark_eV": null, "upper_mark_eV": -1.7}, "Pa 5f": {"electrons_per_atom": 1.7, "centre_eV": -2.11, "lower_mark_eV": -4.8, "upper_mark_eV": -0.5}, "S 3p": {"electrons_per_atom": 4.8, "centre_eV": -4.53, "lower_mark_eV": -6.1, "upper_mark_eV": -2.3}}, "shares_within_0.3_eV_of_the_valence_band_top_percent": {"Pa 6d": 53, "Pa 5f": 24, "S 3p": 12, "Cu 3d": 2, "the rest": 9}, "shares_within_0.3_eV_of_the_conduction_band_bottom_percent": {"Pa 5f": 90, "S 3p": 3, "Pa 6d": 1, "Cu 3d": 1, "the rest": 4}, "shares_of_the_highest_filled_state_percent": {"Pa 6d": 67, "S 3p": 15, "Pa 5f": 4, "Cu 3d": 3, "the rest": 11}, "shares_of_the_lowest_empty_state_percent": {"Pa 5f": 91, "S 3p": 3, "Cu 3d": 1, "Pa 6d": 1, "the rest": 5}}, "structure": {"cell": {"a": 14.376, "b": 3.881, "c": 7.659, "beta": 110.23}, "sites": [["K", "4i", 0.1343, 0, 0.5617], ["Cu", "4i", 0.3189, 0, 0.0152], ["Pa", "2a", 0, 0, 0], ["S", "4i", 0.2006, 0, 0.1726], ["S", "4i", 0.477, 0, 0.2368]], "relaxed_in": "r²SCAN", "starting_structure": "a calculated one from the Alexandria database"}, "ground_state": {"method": "r²SCAN", "program": "our DFT code", "energy_above_hull_meV_per_atom": 29, "magnetic_order": "antiferromagnetic"}, "notes_on_the_results": {"notes": ["Part of Pa 6d lies far down, among the s bands, which pull its lower mark down to −14.2 eV, and can pull its centre too, which comes out at −5.80 eV, so neither is given as a value.", "The highest energy at which K 3p holds most of the states is −15.42 eV, and the next band begins 0.35 eV above that.", "The remaining notes are on the crystal's structure and ground state.", "The ground state's moments on protactinium are the spins alone, without the orbital moments that spin–orbit coupling brings. The real moments on protactinium, and their order, may be quite different, or they may vanish."]}, "run_times": {"this_property": ["Our DFT code, r²SCAN single point with density of states (18 atoms, 8×8×8 k-mesh, 15×15×15 k-mesh for the density of states, spin-polarised): 11 min on 16 vCPUs (Intel Xeon)."]}}